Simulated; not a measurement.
{"formula": "LiBa2ReN4", "space_group": "P2_1/m", "property": "refractive index and optical absorption", "method": {"name": "r²SCAN by independent particles, moved to HSE06's gap, without excitons, local fields, phonons or spin–orbit coupling", "program": "dft", "known_error": "In our tests on 54 crystals with direct gaps over 1.2 eV, it missed the refractive index measured below the gap by 3% on average, while Abbe numbers were about a quarter too high, and absorption near the edge was often only half the measured."}, "notes": ["If p, d or f levels of Re form a band edge, spin–orbit coupling mixes them, which can brighten a weak or forbidden transition, though not one that parity forbids, and can shrink the spread between polarisations.", "The onsets share the error of HSE06's gap. In our tests on 150 semiconductors to which it gave 1 to 4 eV, HSE06 missed the measured gap by 0.3 eV on average, and was up to about 1 eV too narrow in ionic ones.", "The remaining notes are on the crystal's structure and ground state.", "The gap in r²SCAN is typically 20 to 30% too narrow, by our tests."], "values": {"refractive_index_at_long_wavelengths": 2.33, "electronic_permittivity": 5.44, "refractive_index_at_589_nm": 2.46, "refractive_index_at_589_nm_by_polarisation": {"along b": 2.42, "nearly perpendicular to the bc plane": 2.46, "at 8° from c": 2.48}, "birefringence_at_long_wavelengths": 0.045, "birefringence_at_589_nm": 0.062, "abbe_number": 13, "onset_of_direct_absorption_at_1_per_μm_eV": 3.11, "onset_above_band_gap_eV": 0.28, "onset_of_direct_absorption_at_10_per_μm_eV": 3.76, "direct_absorption_at_589_nm_per_μm": 0, "efficiency_of_an_ideal_solar_cell_0.5_μm_thick_by_direct_absorption_percent": 3.6}, "structure": {"cell": {"a": 6.54, "b": 6.002, "c": 7.485, "beta": 109.71}, "sites": [["Li", "2e", 0.15, 0.25, 0.3644], ["Ba", "2e", 0.6912, 0.25, 0.4217], ["Ba", "2e", 0.7647, 0.25, 0.946], ["Re", "2e", 0.2073, 0.25, 0.7861], ["N", "2e", 0.3727, 0.25, 0.0337], ["N", "2e", 0.3793, 0.25, 0.6343], ["N", "4f", 0.032, 0.0077, 0.7347]], "relaxed_in": "r²SCAN", "starting_structure": "a calculated one from the Materials Project"}, "ground_state": {"method": "r²SCAN", "program": "dft", "energy_above_hull_meV_per_atom": 0, "magnetic_order": "none"}, "notes_on_the_results": {"notes": ["Every transition is moved up by 0.64 eV, which makes the least direct gap 2.83 eV, as in HSE06. That is also its band gap.", "The transition across r²SCAN's least direct gap, at Γ, is forbidden or nearly so: its Kane energy 2|p|²/m is under 0.01 eV. The first transition at that point whose mean Kane energy is 1 eV or more lies 1.75 eV higher.", "Some polarisation reaches 1 per μm at 3.04 eV, and at 3.69 eV all of them do, a spread of 0.65 eV. The first polarisation lies at 24° from c and the last perpendicular to the bc plane, 68° apart.", "Up to 10 eV, the mean ε₂, smoothed, has peaks of 6.4 at 4.8 eV, 5.9 at 5.6 eV and 6.6 at 8.1 eV.", "Sunlight (AM1.5G) offers 2.9 mA/cm² above the band gap of 2.83 eV, of which a film 500 nm thick on a mirror, with no reflection at its front, absorbs 1.6. With only the radiative loss of a perfect absorber with that gap, a film's efficiency would be 3.6%."]}, "run_times": {"this_property": ["HSE06 single point with band energies (16 atoms, 36 k-points, bands at 7 k-points): 27 s on 16 vCPUs (AMD EPYC).", "r²SCAN single point with independent-particle optics, 2 runs (16 atoms, 60 k-points): 30 s (1 k-point for the optics, 55 empty bands) and 9.8 min (86 empty bands) on 4 vCPUs (AMD EPYC).", "Together these used 49 vCPU-minutes."]}}